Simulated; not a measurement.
{"fragment": "SiBr2I2", "formula": "SiBr2I2", "face": "TiSi(210)", "about": "Part of a network of reactions for the thermal atomic layer deposition of TiSi on itself. The slab was cut from the crystal at rev-vdW-DF2's lattice (a = 6.520, b = 3.632, c = 4.994 Å), and is 8.2 Å thick, with its lowest 56% of atoms held and Si outermost. In rev-vdW-DF2 it had the lowest surface energy of 38 endings of 9 low-index faces that aren't polar, each in its smallest cell, at chemical potentials midway between those of the film's equilibria with its two neighbouring solids. In rev-vdW-DF2's tests of this slab with Cl, CO and an adatom, a finer k-mesh than the energies' moved an energy of adsorption by up to 0.005 eV (0.3%), a wider cell (where the site was the same) by 0.006 eV (0.4%), and more held layers by 0.03 eV (1.6%), where the percentages are of those energies' mean size.", "method": "Plane-wave PAW DFT. rev-vdW-DF2 made the structures and vibrations, from starts that learned potentials proposed, and r²SCAN+rVV10, optB88-vdW and RPBE are single points on those structures. optB88-vdW is close kin to rev-vdW-DF2, so their agreement shows little, and RPBE has no dispersion, so it binds large fragments too weakly. A star marks what is adsorbed. Each fragment is alone in its cell on a clean face, where a film that grows is crowded and rough. Energies are electronic, with no zero-point energy unless they say so. The slab is Ti32Si32, with its lowest 36 atoms held, in a cell of 0.97 nm² by 25 Å, with a dipole correction. Its k-mesh is 2×2 shifted for structures and 3×3 shifted for energies, which are extrapolated from a Gaussian smearing of 0.2 eV. Each energy had a search for lower electronic states. rev-vdW-DF2's also tested for a magnet, and the other methods have spin only where it found one. Free molecules and solids were relaxed in rev-vdW-DF2 too, in cells and meshes of their own, and each method has one cutoff for them and the slab. Atoms count as bonded within 1.22 times the sum of their covalent radii plus 0.1 Å, and hollows of different stacking aren't told apart. Wavenumbers are with the slab held still, so by the reduced mass the stretch of a bond to one of its atoms is too low, by up to about half where that atom is much the lighter.", "search": "The learned potential PET-MAD relaxed 112 starts, which were made by bringing the free molecule down onto the face, and as that could put its centre on the slab, 72 more that were docked. It then tried 96 changes to the lowest. Another learned potential relaxed 144 more starts. DFT relaxed 5 of the proposed structures.", "known_errors": ["Against 9 binding energies of H, O and small molecules on Ru, Rh and Ir, derived from measurements, the mean absolute error was 0.33 eV (29% of the mean size) in rev-vdW-DF2, 0.49 (43%) in r²SCAN+rVV10, 0.33 (29%) in optB88-vdW and 0.29 (25%) in RPBE. In rev-vdW-DF2, all of them were too strong. RPBE's error is mostly that of NH₃ and two alkanes, which it binds too weakly or not at all. In rev-vdW-DF2, 7 differences between them of over 0.2 eV (0.61 on average) were 25% off, and 100% had the right sign. So rev-vdW-DF2 missed our pass mark (0.2 eV and 25%, with differences under 50% off and 85% right in sign). Trends between faces are barely tested. No measured case had a halogen, a precursor or a large ligand, or was on Mo or a compound.", "A random 75 early fragments were searched again, about three times as hard and from another seed. In rev-vdW-DF2 that found a state over 0.1 eV lower (3% of a mean formation energy) in 6 of them, by at most 0.8 eV. The larger ones among them had had about 50 to 65 starts on PET-MAD, where later ones have 112."], "first_starts_that_became_something_else_on_PET-MAD": {"SiBr2I* + I*": 24, "SiBrI2* + Br*": 3, "SiBr2* + 2 I*": 1}, "adsorption_energy_eV": {"reaction": "SiBr2I2(g) → SiBr2I2*", "rev-vdW-DF2": -2.22, "r²SCAN+rVV10": -2.05, "optB88-vdW": -2.27, "RPBE": -0.6, "range": "1.67 eV, 94% of their mean size (0.22 eV without RPBE)", "signs": "agree"}, "formation_energy_eV": {"reaction": "2 HBr(g) + SiH4(g) + 2 HI(g) → SiBr2I2* + 4 H2(g)", "rev-vdW-DF2": -5.04, "r²SCAN+rVV10": -4.98, "optB88-vdW": -5.17, "RPBE": -3.07, "range": "2.10 eV, 46% of their mean size (0.19 eV without RPBE)", "signs": "agree"}, "desorption": {"about": "Whole, by detailed balance with an ideal gas, assuming that every collision sticks with no barrier, on 15 sites a nm². It may react sooner. The adsorbate's atoms vibrate harmonically on a rigid slab, with imaginary modes and those under 50 cm⁻¹ raised to that, which understates the entropy of what is loosely bound.", "°C": [200, 300, 400], "rev-vdW-DF2_zero_point_change_on_adsorbing_eV": -0.01, "free_energy_of_adsorption_at_10_Pa_eV": {"rev-vdW-DF2": [-0.88, -0.62, -0.35], "r²SCAN+rVV10": [-0.71, -0.45, -0.18], "optB88-vdW": [-0.93, -0.66, -0.4], "RPBE": [0.74, 1.01, 1.27]}, "log10_rate_constant_per_s": {"rev-vdW-DF2": [-5.8, -1.9, 0.9], "r²SCAN+rVV10": [-4.0, -0.4, 2.1], "optB88-vdW": [-6.3, -2.3, 0.5], "RPBE": [11.5, 12.4, 13.0], "range": [17.8, 14.7, 12.5], "range_without_RPBE": [2.3, 1.9, 1.6]}}, "in_rev-vdW-DF2": {"bonded": "Si to 1 Si; Br to 1 Ti; I to 1 Si and 2 Ti; I to 1 Ti", "bonds_to_the_slab_Å": {"Si2–Si(s)": [2.47], "Br3–Ti(s)": [2.64], "I4–Ti(s)": [2.9, 3.02], "I4–Si(s)": [3.12], "I5–Ti(s)": [2.89]}, "own_bonds_Å": {"Br1–Si2": 2.28, "Si2–Br3": 2.45, "Si2–I4": 3.01, "Si2–I5": 2.72}, "bader_charge_e": -0.94, "bader_charges_e": {"Br1": -0.6, "Si2": 1.05, "Br3": -0.57, "I4": -0.44, "I5": -0.38}, "work_function_eV": {"clean": 4.59, "with_it": 4.97}, "d_band_centre_of_the_bonded_atoms_when_clean_eV": 1.02, "largest_move_of_a_slab_atom_Å": 0.25, "wavenumbers_cm-1": "25 33 41 46 58 71 80 82 87 98 103 128 227 263 389", "poses_and_their_eV_above_it_on_the_structures_mesh": [["Si to 1 Si; Br to 1 Ti; I to 1 Si and 2 Ti; I to 1 Ti", 0.0], ["Br to 2 Ti; Si to 1 Si; I to 1 Ti (×2)", 0.09], ["Br to 1 Ti (×2); Si to 1 Si; I to 1 Si and 2 Ti", 0.22], ["Br to 1 Ti (×2); Si to 1 Si; I to 1 Ti", 0.22]], "structure_Å": "Br1 0.00 0.00 4.46; Si2 0.39 0.80 2.35; Br3 2.77 0.23 2.31; I4 -2.59 0.92 1.88; I5 0.60 3.51 2.49; Si(s) 0.07 -0.06 0.06; Ti(s) 2.70 0.05 -0.32; Si(s) -4.01 0.84 -0.89; Ti(s) -1.71 2.02 -0.79; Ti(s) -2.32 -0.99 -0.29; Ti(s) 0.36 4.44 -0.23"}, "doubts": ["Some of these results are doubtful; see the notes after them."], "notes_on_the_results": {"doubts": ["In DFT 1 of its 5 starts didn't stay whole, and the lowest of those became SiBr2* + 2 I*, so this minimum may be a high and short-lived one, whose energy is no guide to how strongly the face binds it."]}, "run_times": ["a search for a fragment's poses with the learned potential PET-MAD (69 atoms): 629 s on 16 vCPUs (AMD EPYC).", "relaxations with a learned potential, and not DFT (69 atoms): 15 s on one shared H100.", "rev-vdW-DF2 relaxation of a slab, 6 runs (64 to 69 atoms): 44 to 160 s each on 16 vCPUs (AMD EPYC, Intel Xeon).", "rev-vdW-DF2 single point on a slab, with a search for lower electronic states, 4 runs (64 to 69 atoms): 60 to 397 s each on 16 vCPUs (AMD EPYC, Intel Xeon).", "r²SCAN+rVV10 single point on a slab, with a search for lower electronic states, 2 runs (64 to 69 atoms): 84 to 346 s each on 16 vCPUs (AMD EPYC, Intel Xeon).", "optB88-vdW single point on a slab, with a search for lower electronic states, 2 runs (64 to 69 atoms): 72 to 104 s each on 16 vCPUs (Intel Xeon).", "RPBE single point on a slab, with a search for lower electronic states, 2 runs (64 to 69 atoms): 25 to 32 s each on 16 vCPUs (AMD EPYC, Intel Xeon).", "rev-vdW-DF2 force constants of an adsorbate by finite differences in the DFT code (69 atoms): 341 s on 16 vCPUs (Intel Xeon)."]}